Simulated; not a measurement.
{"formula": "NaVO2F2", "space_group": "P2_1", "property": "point defect", "of": {"defect": "V on Na's site"}, "method": {"name": "r²SCAN supercell at one k-point, searched from several starting structures in PBEsol, relaxed in VASP, given its energies by single points in our DFT code, corrected for its size, and set against HSE06's band edges", "program": "VASP 6.6.1 for the supercells' structures, with our DFT code for their energies, our DFT code for the band edges and the permittivity, and pydefect 0.10.1 for the correction", "known_error": "This sort of defect wasn't checked systematically, but donors' levels deeper than 0.1 eV were 0.4 eV from measured ones on average, and anion vacancies' 0.6 eV; formation energies were 0.5 eV off for Schottky and Frenkel pairs, nearly all in halides, and a like calculation of neutral oxygen vacancies was 0.8 eV off. All those tests but the oxygen vacancies' had VASP's energies for the supercells, and not our DFT code's. The cells weren't relaxed again in our DFT code, which would usually change the energies only slightly. A capture's relaxation and emission peak are more sensitive to that."}, "notes": ["Charges from +4 to +2 were calculated, in a supercell of 72 atoms whose images lie 9.5 Å apart. There, at one mean-value k-point, away from Γ, VASP relaxed 16 defect structures with PBEsol, and then, with r²SCAN, the best at each charge that the defect held. A relaxation stops, often at its first step in the second functional, once it is predicted to gain under 4 meV more in the first or 8 meV in the second, and that gain is counted. One that runs out of steps may have up to 50 meV left. The size correction (after Kumagai and Oba) uses a static permittivity of 6 to 23 by axis.", "Where V has a partly filled d or f shell, its levels are less sure, since r²SCAN misplaces such a shell.", "The remaining notes are on the crystal's structure and ground state.", "In a chromate or an alkali metal's vanadate, the gap in r²SCAN can be too wide, as four were by 15 to 23% in our tests."], "caution": "Some of these results are doubtful; see the notes after them.", "structure": {"cell": {"a": 6.38, "b": 3.532, "c": 7.151, "beta": 109.55}, "sites": [["Na", "2a", 0.1294, 0, 0.2143], ["V", "2a", 0.3638, 0.0394, 0.7854], ["O", "2a", 0.2162, 0.0427, 0.5582], ["O", "2a", 0.4065, 0.5116, 0.8598], ["F", "2a", 0.1237, 0.9988, 0.8873], ["F", "2a", 0.3587, 0.4985, 0.2423]], "relaxed_in": "r²SCAN", "starting_structure": "a measured one from the Crystallography Open Database"}, "values": {"host_band_gap_eV": 3.86, "stable_charges": [4, 3, 2, 1], "further_charges_may_be_stable": true, "transition_levels": [{"charges": "+4/+3", "above_valence_band_eV": null, "below_conduction_band_eV": null}, {"charges": "+3/+2", "above_valence_band_eV": null, "below_conduction_band_eV": null}, {"charges": "+2/+1", "above_valence_band_eV": null, "below_conduction_band_eV": null}], "formation_energy_with_fermi_level_at_valence_band_top_eV": {"+4": null, "+3": -6.63, "+2": -4.38, "+1": null}, "formation_energy_with_fermi_level_in_mid_gap_eV": null, "growth_for_these_energies": {"favours_the_defect": "most", "chemical_potentials_from_elements_at_0_K_eV": {"V": -4.84, "Na": -3.28}, "in_equilibrium_with": ["solid V₆O₁₃ from the Materials Project", "solid VOF₂ from our own calculations", "solid Na₂VOF₄ from the Materials Project"]}, "opposite_growth": {"chemical_potentials_from_elements_at_0_K_eV": {"V": -6.04, "Na": -3.13}, "in_equilibrium_with": ["O₂ gas at 1000 K and 1 bar", "solid NaF from the Materials Project"], "adds_to_formation_energy_eV": 1.35}, "unpaired_electrons": {"+4": 0, "+3": 1, "+2": 2}}, "ground_state": {"method": "r²SCAN", "program": "our DFT code", "energy_above_hull_meV_per_atom": 0, "magnetic_order": "none"}, "notes_on_the_results": {"notes": ["Aligned by the mean electrostatic potential, HSE06's valence-band top lies 0.72 eV below r²SCAN's, and its conduction-band bottom 0.56 eV above r²SCAN's, whose gap is 2.57 eV with the supercell's settings. Unless it is said below, a deep level stays put while those edges move, so its depth changes by that edge's shift.", "The formation energies and levels are from single points in our DFT code with r²SCAN, at the same k-point, on the structures that VASP relaxed: the perfect cell's and the defect's at charges of +4, +3 and +2. The elements' energies are our DFT code's too, as the chemical potentials are. The structures, the spins, the orbitals that decide which states count, the band masses and the relaxation that follows a capture are VASP's. So are r²SCAN's own gap and band edges above, and the energy by which the perfect crystal traps a carrier, which therefore compares only roughly with the energies here.", "The level (+2/+1) isn't given: a further electron may well be held like the one before it, but this method can't show how deeply. It isn't known whether the defect can turn negative.", "At a charge of +4, it has 1 O at 1.58 Å and 5 F at 1.82 to 2.18 Å, where Na had 5 F at 2.26 to 2.34 Å and 1 O at 2.34 Å, and one O atom has moved 0.7 Å towards the defect's site. At a charge of +3, with one unpaired electron and 82% of the atoms' spin on one V, it has 1 O at 1.60 Å and 5 F at 1.99 to 2.18 Å, where Na had 5 F at 2.26 to 2.34 Å and 1 O at 2.34 Å. At a charge of +2, with two unpaired electrons and 50% of the atoms' spin on two V, it has 1 O at 1.61 Å and 5 F at 1.99 to 2.20 Å, where Na had 5 F at 2.26 to 2.34 Å and 1 O at 2.34 Å.", "Whether a charge more negative than +1 is stable isn't known, since that turns on an energy that this method can't give.", "These numbers aren't settled, and are only for information. With the Fermi level at the valence-band top, the formation energy came out at −0.77 eV or less at a charge of +1 and 2.84 eV or less at 0. A bound isn't a run's energy, but that of the next charge with a weakly bound carrier added.", "F₂ and O₂ are taken as no richer than at 1000 K and 1 bar, and all else is at 0 K. With the Fermi level near enough to the valence-band top its energy is below zero, so it would form until it had pushed the Fermi level back.", "The size correction reaches 2.3 eV, so the energy at a charge of +4 is less sure. By this method, the last hole at a charge of +4 is bound hardly more deeply, if at all, than one that traps itself in the perfect crystal, which gains 0.88 eV with its self-interaction avoided. So it may belong or pass to the host, and that charge may not be stable. Only the nearest neighbours are listed, so longer bonds may be left out. In such a compound of V, HSE06's gap may be too wide as well as too narrow, and the levels' depths err with it. The edges' error also passes into the formation energies of charged states, and of those with a shallow or localised carrier.", "At one or more charges, the potentials at the distant atoms, on which the correction for the supercell's size is aligned, disagree among themselves. So that correction is unusually uncertain there, and the values that it's likeliest to spoil aren't given."]}, "run_times": {"this_property": ["Our DFT code, r²SCAN single point (12 atoms, 60 k-points): 9 s on 4 vCPUs (AMD EPYC).", "Our DFT code, HSE06 single point with band energies (12 atoms, 60 k-points, bands at 4 k-points): 59 s on 16 vCPUs (AMD EPYC).", "Our DFT code, r²SCAN single point with band energies (12 atoms, 128 k-points, bands at 4 k-points): 13 s on 4 vCPUs (AMD EPYC).", "Our DFT code, r²SCAN DFPT Γ-point phonons, permittivity and Born charges with their ground state (12 atoms, 60 k-points, further k-points of its own for the field's response): 30 s on 16 vCPUs (AMD EPYC).", "pydefect, finite-size charge corrections, 21 runs: 2 to 4 s each on 4 vCPUs (AMD EPYC), summing to 62 s.", "Our DFT code, r²SCAN single point, 4 runs (72 atoms, 1 k-point): from 24 s to 93 s (spin-polarised, charged cell) on 4 vCPUs (Intel Xeon), summing to 4.1 min.", "Its runs, timed or not, include those on the perfect crystal, and any on an element, but not those behind its hull of competing phases."]}}